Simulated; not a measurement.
{"formula": "Cs2Rb2CdAs2", "space_group": "R-3m", "property": "band gap", "method": {"name": "HSE06, without phonons or spin–orbit coupling, but for the values that name the coupling", "program": "dft", "known_error": "In our tests on 150 semiconductors to which it gave 1 to 4 eV, HSE06 missed the measured gap by 0.3 eV on average, and was up to about 1 eV too narrow in ionic ones."}, "notes": ["Coordinates of k are in the reciprocal axes of the conventional cell."], "values": {"band_gap_eV": 1.14, "gap_type": "indirect", "valence_top_at": "zone-boundary point k = (0.5, 0, 0.5)", "conduction_bottom_at": "Γ", "least_direct_gap_eV": 1.39, "least_direct_gap_at": "Γ", "band_gap_with_spin_orbit_eV": 1.13}, "structure": {"cell": {"a": 6.061, "c": 29.439}, "sites": [["Cs", "6c", 0, 0, 0.2067], ["Rb", "6c", 0, 0, 0.3841], ["Cd", "3a", 0, 0, 0], ["As", "6c", 0, 0, 0.0841]], "relaxed_in": "r²SCAN+rVV10", "starting_structure": "a calculated one from the Open Quantum Materials Database"}, "ground_state": {"method": "r²SCAN+rVV10", "program": "dft", "energy_above_hull_meV_per_atom": 0, "band_gap_eV": 0.78, "magnetic_order": "none"}, "notes_on_the_results": {"notes": ["The gap with spin–orbit coupling is HSE06's, less the 0.01 eV that the coupling takes from the gap in r²SCAN on this structure."]}, "run_times": {"this_property": ["HSE06 single point with band energies (7 atoms, 49 k-points, bands at 3 k-points): 27 s on 16 vCPUs (Intel Xeon).", "r²SCAN single point, 2 runs (7 atoms): 7 s (32 k-points) and 12 s (108 k-points) on 4 vCPUs (Intel Xeon).", "r²SCAN single point with band energies, 2 runs (7 atoms, 108 k-points): 16 s (bands at 9 k-points) and 31 s (bands at 49 k-points) on 4 vCPUs (Intel Xeon).", "r²SCAN+SOC single point with band energies (7 atoms, 49 k-points, with a search for the band edges over many further k-points): 13 s on 16 vCPUs (Intel Xeon).", "Together these used 15 vCPU-minutes.", "Of these, the runs added for a study of the band edges with spin–orbit coupling (methods run: r²SCAN, r²SCAN+SOC) used 7.9 vCPU-minutes.", "A calculation may also rest on runs that weren't added for it."]}}